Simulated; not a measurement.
{"material": "amorphous SiO₂/largely crystalline HfO₂ with an oxide layer of Eu", "family": "dipole layers between amorphous silica and largely crystalline hafnia", "design": {"dopant": "Eu", "codopant": null, "share": 50}, "added_cations_1e14_per_cm2": {"Eu": 7.26}, "method": "Learned potentials made this structure. NEP89 quenched the two films, and PET-MAD relaxed them, and then, with every mass set to 25 u, melted the middle of the stack at 5000 K, held it at 3200 K for 4.5 ps, cooled it to 1400 K in 9 ps and then to 100 K, and relaxed it. r²SCAN in VASP at 420 eV (PAW, Γ point, dipole correction) then relaxed it for up to 12 steps, towards 0.12 eV/Å. Atoms tagged 0 stayed where the potentials put them, and those tagged 2 moved as one body. A threshold shift is the vacuum step of a blank, which is the same stack with a layer of HfO₂, less this stack's. The learned potential is poor for open 4f shells, so it melted Y in place of Eu, and only the DFT relaxation tells the two apart. There Eu is trivalent, with its 4f electrons held in the core, so their levels are left out of the gap. Our DFT code has no PAW file of Eu, Gd or Yb with 4f in the core, so VASP calculated these cells. The undoped ones are our DFT code's.", "check_against_measurements": "This method missed its check: for six elements, differences between mean shifts were 0.32 V off, where 0.25 was allowed and predicting no change gives 0.44. That supports a large change's direction, and not its size. The other quantities are unchecked. No measured shift was compared for Eu.", "limits": "There is no silicon channel, gate metal or fixed charge, and the layer was put at the interface by hand. The potentials have no explicit long-range electrostatics. PET-MAD's energies favour large dipoles more than r²SCAN's do, so it probably exaggerates differences between layers. The slab's free faces can set its gap. The melt's height is fixed by an assumed volume for each oxide, which the added thickness mostly repeats.", "note": "This is one small glass. Its step scatters from glass to glass by 0.6 to 1.2 V, depending on the layer, so only the mean of many is a prediction. A state's shares are of its weight inside VASP's PAW spheres, and another division would give other shares.", "zero_of_the_shifts": "The blank only adds HfO₂ to HfO₂, which should shift nothing, yet its vacuum step lies 0.26 ± 0.05 V from that of the stack with no layer, for an unknown cause. So the zero of these shifts is unsure by about that much, and those from the blank were mostly more negative than the measured ones.", "threshold_shift_of_all_cells_V": {"mean": -0.406, "standard_error": 0.071, "cells": 128, "mean_from_the_stack_with_no_layer": -0.141}, "r2SCAN": {"vacuum_step_hafnia_less_silica_eV": -1.043, "slab_gap_eV": 3.54, "highest_filled_state_shares": {"O": 0.83, "Si": 0.0, "Hf": 0.02, "Eu": 0.15}, "lowest_empty_state_shares": {"O": 0.16, "Si": 0.0, "Hf": 0.82, "Eu": 0.02}, "threshold_shift_V": -0.617, "largest_force_left_eV_per_angstrom": 0.136, "dopants": {"Eu": {"effective_coordination_number": 5.31, "oxygen_bond_angstrom": 2.306, "share_of_its_oxygens_on_Si": 0.17, "share_of_its_oxygens_on_Hf": 0.9}}, "Si_O_Si_bridges": 46, "oxygens_on_one_Si": 4, "O_O_bonds": 0}, "structure_from_the_learned_potentials": {"cell_angstrom": [10.5, 10.5, 29.0], "elements": "O O O O O O Si O O O O Si O Si O O O O O O Si Si O O O Si O O Si Si O O Si O O O Si Si O O O Si O Si O Si O O O O O Si Si Si O O Si Si O Si O Si O Si O O O Si O O O Si O Hf Hf O O Hf O Hf Hf O O Hf O O Hf O O O O O Hf Hf Hf O O O O O O Hf O Hf O O O Hf O Hf O Hf Hf Hf O O Hf O O O O O O Hf O O O O O O O O Hf O O O Hf Hf O O Hf Hf O O Eu O Eu O Eu Eu Eu O Eu O O Eu O O O O Eu O O O", "tags": "01110010100100101010101110010100001011001011010001100111001001001101110112221122112222222111111122212222122211122111112121111222112112212122211111111111111111111111", "positions_angstrom": [[5.513, 0.102, 5.351], [9.662, 0.886, 9.792], [10.272, 7.007, 11.834], [6.104, 7.033, 10.157], [1.048, 9.253, 6.114], [4.401, 6.578, 8.239], [4.339, 3.441, 9.463], [0.268, 1.223, 5.31], [6.352, 8.773, 12.062], [9.171, 1.807, 7.296], [7.974, 6.078, 5.182], [3.255, 2.347, 11.78], [6.774, 4.021, 6.16], [9.333, 6.546, 7.923], [8.085, 0.444, 11.883], [2.059, 8.61, 8.428], [8.496, 8.73, 10.604], [5.366, 3.629, 8.242], [9.291, 6.505, 9.53], [2.837, 3.448, 8.801], [5.074, 7.721, 9.141], [8.251, 4.642, 5.96], [4.71, 4.664, 10.467], [7.794, 6.562, 11.935], [3.863, 3.62, 12.633], [6.03, 10.327, 8.365], [4.247, 4.987, 6.197], [6.488, 10.465, 9.909], [10.263, 1.562, 8.448], [2.496, 8.686, 9.97], [8.074, 7.434, 7.369], [4.642, 2.486, 5.942], [9.298, 1.867, 5.676], [9.106, 3.44, 5.238], [0.166, 0.648, 12.252], [2.879, 0.58, 5.85], [7.317, 9.757, 11.124], [1.247, 6.225, 11.467], [4.71, 0.629, 7.824], [7.489, 8.835, 5.255], [2.858, 1.014, 12.649], [4.408, 0.924, 6.234], [2.094, 7.353, 10.746], [1.608, 10.458, 12.261], [7.22, 0.104, 7.311], [5.146, 4.504, 12.038], [5.75, 8.758, 8.128], [9.016, 5.047, 7.349], [2.831, 7.26, 6.294], [9.286, 2.814, 11.724], [1.918, 9.966, 10.736], [1.318, 0.357, 6.23], [1.547, 7.996, 7.021], [1.502, 3.593, 9.772], [1.683, 5.941, 12.98], [1.131, 5.061, 10.365], [7.268, 7.373, 5.935], [4.265, 6.544, 6.617], [5.169, 6.162, 12.522], [5.257, 3.793, 6.629], [1.049, 0.831, 7.767], [6.257, 7.153, 11.768], [5.643, 7.14, 5.975], [7.098, 10.354, 5.699], [4.306, 2.15, 10.514], [4.102, 8.654, 10.037], [0.276, 7.023, 7.303], [9.437, 1.282, 11.391], [6.524, 3.898, 12.445], [0.276, 3.038, 8.924], [8.124, 0.929, 5.038], [8.911, 7.207, 10.919], [0.883, 1.562, 18.551], [0.472, 1.917, 23.532], [0.473, 7.172, 23.53], [5.725, 3.07, 23.953], [1.571, 7.286, 15.31], [8.123, 2.015, 16.362], [9.226, 8.321, 23.954], [9.223, 9.757, 22.426], [2.091, 0.051, 18.428], [9.213, 9.516, 20.284], [2.217, 8.319, 23.956], [7.472, 7.173, 23.535], [7.472, 0.667, 21.945], [3.972, 0.667, 21.943], [2.222, 4.506, 22.433], [5.723, 8.321, 23.962], [9.223, 5.879, 23.903], [5.795, 4.242, 20.38], [3.78, 9.157, 18.093], [3.922, 4.011, 15.35], [5.252, 7.652, 16.834], [0.044, 7.153, 14.128], [7.74, 0.356, 19.936], [2.214, 6.948, 19.558], [7.476, 3.394, 22.138], [3.972, 5.919, 21.948], [0.476, 5.91, 21.95], [7.488, 0.146, 17.962], [0.474, 3.384, 22.141], [3.972, 7.17, 23.534], [5.72, 0.629, 23.9], [2.221, 9.754, 22.425], [3.577, 6.27, 16.946], [0.472, 8.634, 22.132], [2.225, 5.877, 23.904], [5.724, 4.51, 22.429], [5.538, 9.644, 16.389], [4.011, 8.3, 19.887], [9.479, 7.117, 18.997], [5.722, 9.758, 22.431], [9.226, 4.508, 22.432], [7.563, 3.44, 19.489], [7.282, 7.659, 17.477], [9.011, 4.578, 20.302], [5.442, 4.089, 16.47], [5.175, 7.005, 19.018], [2.22, 3.066, 23.961], [4.249, 3.932, 18.247], [3.973, 3.392, 22.144], [7.139, 4.923, 18.132], [2.432, 3.979, 20.212], [2.682, 5.286, 18.386], [9.523, 2.628, 14.995], [9.221, 0.627, 23.898], [3.973, 8.641, 22.145], [0.472, 0.66, 21.947], [6.174, 1.822, 19.592], [8.874, 1.927, 20.056], [7.471, 5.92, 21.95], [5.978, 2.038, 16.789], [5.425, 0.409, 17.841], [9.223, 3.069, 23.958], [5.721, 5.879, 23.903], [2.161, 0.479, 16.434], [7.473, 1.923, 23.528], [0.455, 8.04, 19.855], [7.472, 8.641, 22.144], [2.221, 0.624, 23.897], [3.971, 1.919, 23.529], [4.274, 2.885, 19.936], [2.214, 9.494, 20.306], [9.499, 5.524, 14.391], [3.344, 5.966, 14.642], [7.271, 3.786, 15.461], [9.09, 9.098, 17.231], [5.709, 9.587, 20.21], [0.253, 3.269, 19.616], [7.37, 6.612, 19.521], [0.669, 2.16, 16.408], [0.657, 9.081, 18.183], [8.464, 3.815, 13.43], [9.577, 0.565, 16.442], [4.268, 7.887, 14.995], [2.669, 9.208, 15.229], [1.149, 4.261, 17.728], [1.832, 2.74, 11.111], [8.901, 3.046, 17.792], [3.751, 1.238, 18.86], [8.137, 5.878, 16.234], [1.572, 9.269, 13.354], [5.998, 6.009, 15.83], [9.27, 7.894, 15.444]]}, "structure_after_r2SCAN": {"cell_angstrom": [10.5, 10.5, 29.0], "elements": "O O O O O O Si O O O O Si O Si O O O O O O Si Si O O O Si O O Si Si O O Si O O O Si Si O O O Si O Si O Si O O O O O Si Si Si O O Si Si O Si O Si O Si O O O Si O O O Si O Hf Hf O O Hf O Hf Hf O O Hf O O Hf O O O O O Hf Hf Hf O O O O O O Hf O Hf O O O Hf O Hf O Hf Hf Hf O O Hf O O O O O O Hf O O O O O O O O Hf O O O Hf Hf O O Hf Hf O O Eu O Eu O Eu Eu Eu O Eu O O Eu O O O O Eu O O O", "tags": "01110010100100101010101110010100001011001011010001100111001001001101110112221122112222222111111122212222122211122111112121111222112112212122211111111111111111111111", "positions_angstrom": [[5.513, 0.102, 5.351], [9.637, 0.865, 9.764], [10.399, 7.055, 11.785], [6.143, 7.0, 10.14], [1.048, 9.253, 6.114], [4.401, 6.578, 8.239], [4.341, 3.43, 9.461], [0.268, 1.223, 5.31], [6.412, 8.742, 12.042], [9.171, 1.807, 7.296], [7.974, 6.078, 5.182], [3.323, 2.277, 11.762], [6.774, 4.021, 6.16], [9.333, 6.546, 7.923], [8.09, 0.469, 11.883], [2.059, 8.61, 8.428], [8.566, 8.748, 10.632], [5.366, 3.629, 8.242], [9.319, 6.509, 9.526], [2.837, 3.448, 8.801], [5.102, 7.706, 9.143], [8.251, 4.642, 5.96], [4.674, 4.637, 10.501], [7.886, 6.542, 11.908], [3.953, 3.495, 12.652], [6.03, 10.327, 8.365], [4.247, 4.987, 6.197], [6.519, 10.447, 9.902], [10.263, 1.562, 8.448], [2.546, 8.678, 9.94], [8.074, 7.434, 7.369], [4.642, 2.486, 5.942], [9.298, 1.867, 5.676], [9.106, 3.44, 5.238], [0.164, 0.669, 12.188], [2.879, 0.58, 5.85], [7.357, 9.761, 11.124], [1.36, 6.238, 11.473], [4.71, 0.629, 7.824], [7.489, 8.835, 5.255], [2.89, 0.928, 12.623], [4.408, 0.924, 6.234], [2.182, 7.3, 10.634], [1.582, 10.465, 12.151], [7.22, 0.104, 7.311], [5.188, 4.452, 12.054], [5.75, 8.758, 8.128], [9.016, 5.047, 7.349], [2.831, 7.26, 6.294], [9.329, 2.857, 11.624], [1.924, 9.968, 10.651], [1.318, 0.357, 6.23], [1.547, 7.996, 7.021], [1.517, 3.561, 9.8], [1.914, 6.096, 12.962], [1.153, 5.0, 10.466], [7.268, 7.373, 5.935], [4.265, 6.544, 6.617], [5.243, 6.147, 12.513], [5.257, 3.793, 6.629], [1.049, 0.831, 7.767], [6.337, 7.123, 11.746], [5.643, 7.14, 5.975], [7.098, 10.354, 5.699], [4.346, 2.104, 10.471], [4.151, 8.671, 10.037], [0.276, 7.023, 7.303], [9.419, 1.315, 11.351], [6.602, 3.906, 12.398], [0.287, 3.026, 8.946], [8.124, 0.929, 5.038], [9.016, 7.231, 10.922], [1.269, 2.03, 18.36], [0.866, 2.425, 23.384], [0.866, 7.68, 23.383], [6.119, 3.578, 23.806], [1.912, 7.639, 15.261], [8.452, 2.418, 16.24], [9.62, 8.83, 23.807], [9.617, 10.265, 22.279], [2.487, 0.538, 18.26], [9.602, 10.007, 20.149], [2.611, 8.828, 23.809], [7.866, 7.681, 23.388], [7.866, 1.176, 21.798], [4.365, 1.176, 21.796], [2.616, 5.014, 22.286], [6.116, 8.829, 23.815], [9.616, 6.387, 23.756], [6.183, 4.722, 20.254], [4.166, 9.67, 17.991], [4.276, 4.365, 15.275], [5.633, 8.101, 16.708], [0.408, 7.489, 14.06], [8.102, 0.812, 19.798], [2.618, 7.465, 19.45], [7.87, 3.902, 21.991], [4.366, 6.427, 21.801], [0.869, 6.418, 21.803], [7.859, 0.634, 17.836], [0.868, 3.893, 21.994], [4.366, 7.678, 23.387], [6.113, 1.138, 23.753], [2.615, 10.263, 22.278], [3.971, 6.747, 16.868], [0.866, 9.142, 21.984], [2.619, 6.385, 23.757], [6.118, 5.018, 22.282], [5.954, 10.08, 16.308], [4.364, 8.787, 19.762], [9.907, 7.62, 18.865], [6.116, 10.266, 22.284], [9.62, 5.016, 22.285], [7.921, 3.892, 19.345], [7.633, 8.075, 17.35], [9.332, 5.072, 20.151], [5.801, 4.506, 16.393], [5.533, 7.512, 18.898], [2.614, 3.575, 23.814], [4.604, 4.402, 18.145], [4.366, 3.901, 21.997], [7.42, 5.318, 17.993], [2.832, 4.502, 20.1], [3.073, 5.777, 18.302], [9.781, 2.975, 14.801], [9.615, 1.135, 23.751], [4.367, 9.149, 21.998], [0.866, 1.169, 21.8], [6.535, 2.3, 19.466], [9.222, 2.39, 19.884], [7.865, 6.428, 21.803], [6.313, 2.47, 16.7], [5.784, 0.846, 17.755], [9.616, 3.577, 23.811], [6.114, 6.387, 23.756], [2.539, 0.915, 16.276], [7.866, 2.432, 23.38], [0.858, 8.56, 19.731], [7.865, 9.15, 21.997], [2.615, 1.133, 23.75], [4.365, 2.428, 23.382], [4.665, 3.361, 19.815], [2.598, 10.008, 20.176], [9.826, 5.854, 14.287], [3.714, 6.346, 14.575], [7.576, 4.175, 15.342], [9.475, 9.517, 17.105], [6.118, 10.091, 20.07], [0.63, 3.743, 19.472], [7.748, 7.063, 19.43], [1.042, 2.669, 16.199], [1.086, 9.554, 18.049], [8.663, 4.162, 13.27], [9.944, 1.03, 16.32], [4.629, 8.354, 14.87], [2.962, 9.645, 14.994], [1.549, 4.791, 17.6], [1.891, 2.664, 11.105], [9.262, 3.526, 17.609], [4.121, 1.73, 18.736], [8.515, 6.247, 16.122], [1.549, 9.251, 13.212], [6.311, 6.424, 15.686], [9.619, 8.283, 15.285]]}, "run_times": ["melt and quench of 2 cells with the learned potential PET-MAD, 64 runs (164 atoms): 2,331 to 5,099 s each on 4 vCPUs (AMD EPYC, Intel Xeon).", "r²SCAN relaxation in VASP, 128 runs (164 atoms): 930 to 4,250 s each on 16 vCPUs (AMD EPYC, Intel Xeon).", "HSE06 single point in VASP, 4 runs (164 atoms): 1,273 to 1,551 s each on 16 vCPUs (AMD EPYC)."]}